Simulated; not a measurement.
{"formula": "Cu2HgSiTe3S", "space_group": "Cm", "property": "lattice thermal conductivity", "of": {"temperature_K": 600}, "method": {"name": "the phonons' Boltzmann equation with three-phonon, four-phonon and isotope scattering, and wave-like tunnelling between branches, on forces from r²SCAN+rVV10", "program": "The DFT code, phono3py 4.13 and FourPhonon 1.3, with our own scripts for the force constants", "known_error": "In our tests near 300 K, some in PBEsol, crystals that were too anharmonic for this method or had imaginary modes came out at 0.3 to 4 times the measured value."}, "notes": ["Te and S are ordered here on sites with like surroundings, over which a real sample may mix them at random. The conductivity is the ordered model's. Scattering by disorder is left out, so the disordered alloy's may be several times lower, above all where it mixes unlike masses.", "An element's sites are numbered in the order in which the structure lists them.", "Wavevectors q are in the reciprocal axes of the conventional cell.", "The values leave out spin–orbit coupling.", "The remaining notes are on the crystal's structure and ground state.", "r²SCAN+rVV10 puts Cu's and Ag's filled d levels too high, so such a compound's gap is typically 0.6 to 1.1 eV too narrow, and can close."], "caution": "Some of these results are doubtful; see the notes after them.", "structure": {"cell": {"a": 8.411, "b": 8.466, "c": 7.002, "beta": 125.91}, "sites": [["Cu", "4b", 0, 0.2233, 0], ["Hg", "2a", 0.5018, 0, 0.4775], ["Si", "2a", 0.0093, 0, 0.455], ["Te", "2a", 0.6353, 0, 0.1895], ["Te", "4b", 0.1296, 0.2261, 0.7465], ["S", "2a", 0.0992, 0, 0.2227]], "relaxed_in": "r²SCAN+rVV10", "starting_structure": "a calculated one from the Open Quantum Materials Database"}, "values": {"conductivity_W_per_m_K": null}, "ground_state": {"method": "r²SCAN+rVV10", "program": "dft", "energy_above_hull_meV_per_atom": 45, "magnetic_order": "none"}, "notes_on_the_results": {"notes": ["The conductivity isn't settled, since in displacements as large as thermal motion's at 600 K the cubic forces are 32.0% of the harmonic ones, and we trust force constants of the lattice at rest only up to 30%. The fitted force constants give no imaginary phonon.", "Its phonons' widths are on average 9.6% of their frequencies, where we trust this perturbation theory only up to 8%. Without four-phonon scattering, whose calculated rates are unsure once they are so high, the mean width would be 4.8%. The solution itself came to 0.62 W/(m K), as a mean over directions. That and the figures below may be far off, and count as no values. In our tests, crystals that were too anharmonic mostly came out at 0.4 to 0.9 times their measured conductivities, but CuI at 4 times. The force constants were fitted to the forces in 178 randomly displaced supercells, with Born charges found by perturbation theory with r²SCAN.", "By direction, the solution came to 0.67 W/(m K) along a, 0.69 along b and 0.58 along c, and its principal values are 0.51, 0.67 and 0.69. The lowest lies 5° from the normal to a and b.", "The heat capacity is 1.61 MJ/(m³ K). In displacements as large as classical thermal motion's, the cubic forces are 32% of the harmonic ones. The strongest bonds set that figure, which says little of a loosely held atom. Over all the modes, most of which carry little heat, the phonons' widths are on average 9.6% of their frequencies, and would be 4.8% without four-phonon scattering. Four-phonon collisions make 34% of the scattering of those that carry the heat.", "Half of the heat is carried by phonons below 25 cm⁻¹, and nine tenths below 83, in a spectrum that reaches 466 and whose widest gap runs from 355 to 452. Half is carried by free paths of over 10 nm, in modes that hold 0.45% of the heat capacity. Half is carried by phonons that are faster than 1.6 km/s, and half by those that live longer than 6.5 ps. These medians follow whichever modes still carry the heat, so more scattering can raise them.", "By frequency, in steps of 20 cm⁻¹ from zero, the shares of the heat are 41, 20, 18, 10, 4 and 3%, with 4% above 120. By branch, counted from the lowest at each wavevector, the first 6 carry 28, 21, 12, 10, 8 and 2%, and the other 18 together 19%.", "These are the 8 modes with the largest shares of the heat on this mesh of 1,458 wavevectors, each with its number of equivalent wavevectors, its frequency, speed and lifetime, and their joint share: branch 2 at q = (0, 1/9, 0), ×2, 10 cm⁻¹, 2.3 km/s, 98 ps, 4.3%; branch 1 at q = (1/9, 0, 0), ×2, 9 cm⁻¹, 1.7 km/s, 130 ps, 4.0%; branch 1 at q = (1/9, 1/9, −1/9), ×4, 12 cm⁻¹, 1.9 km/s, 48 ps, 3.2%; branch 1 at q = (1/9, 1/9, 0), ×4, 12 cm⁻¹, 2.1 km/s, 39 ps, 3.1%; branch 1 at q = (0, 1/9, 0), ×2, 7 cm⁻¹, 1.6 km/s, 130 ps, 3.0%; branch 2 at q = (0, 0, 1/9), ×2, 14 cm⁻¹, 2.0 km/s, 48 ps, 2.1%; branch 2 at q = (1/9, 1/9, 0), ×4, 16 cm⁻¹, 2.0 km/s, 28 ps, 2.1%; branch 3 at q = (1/9, 0, 0), ×2, 21 cm⁻¹, 3.5 km/s, 14 ps, 2.0%. The modes nearest Γ also stand for the longer waves that the mesh misses, so their shares, and those of the lowest frequencies, depend on the mesh. The four-phonon rates are sampled at random, so the lifetime and share of a mode that is scattered mostly that way can be far off.", "It would be 58% higher without four-phonon scattering, 1% higher with one isotope of each element, and 1% lower by relaxation times, which treat every collision as resisting the flow. Tunnelling between modes gives 20% of it, or 0.13 W/(m K), which is left out of the shares of the heat above. Our own correction for the longest sound waves, which phono3py's mesh samples poorly, gives 12% of the conductivity. In grains of 100 nm, whose walls scatter every phonon, it is 0.50 W/(m K), or 81% as much. That includes 0.13 W/(m K) of tunnelling, which was calculated again with the walls' scattering added to the modes' widths. Of the heat in those grains, tunnelling aside, half is carried below 41 cm⁻¹ and nine tenths below 97, and the lowest three branches carry 49%. With tunnelling, the conductivity within such a grain is 0.55 W/(m K) along a, 0.54 along b and 0.49 along c. Tunnelling isn't calculated again for the mean values without four-phonon scattering and with one isotope of each element, but is held at 0.13 W/(m K).", "By the fitted force constants, the lowest optical mode at Γ is 29 cm⁻¹, moving the atoms mostly along a, with 59% of its kinetic energy on Hg, 26% on Te (21% on Te2) and 13% on Cu; and the lowest mode of the waves that double the cell, at q = (0, 0, 1/2), is 24 cm⁻¹, moving the atoms mostly along a, with 79% of its kinetic energy on Hg and 13% on Te. Under 40 cm⁻¹ the fit can be off by tens of cm⁻¹, and can hide a weak instability. A mode can be low because its atoms are heavy, so these shares needn't show which atom is held most loosely.", "At 600 K its phonons are strongly damped. Heat then also shifts their frequencies, which is left out, and can change the value by a third or more.", "A separate calculation of its harmonic spectrum, by frozen waves, found no imaginary mode at its own wavevectors."]}, "run_times": {"this_property": ["Drawing of randomly displaced supercells: 2 s on 4 vCPUs (AMD EPYC).", "r²SCAN+rVV10 single point, 182 runs: from 15 s (32 atoms, 16 k-points) to 78 s (40 atoms, 60 k-points) on 16 vCPUs, summing to 84 min.", "r²SCAN DFPT permittivity and Born charges with their ground state (8 atoms, 200 k-points, further k-points of its own for the field's response): 2.5 min on 16 vCPUs (AMD EPYC).", "phono3py and FourPhonon, phonon Boltzmann transport with three-phonon scattering and randomly sampled four-phonon processes, after a fit of force constants to given forces (8 atoms, 1,458 three-phonon q-points): 5.3 min on 16 vCPUs (AMD EPYC).", "Together these used 24 vCPU-hours."]}}